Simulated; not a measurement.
{"formula": "PtS2", "space_group": "R-3m", "property": "Seebeck coefficient against doping and temperature", "of": {"carriers": "holes"}, "method": {"name": "Boltzmann equation at a constant relaxation time, on HSE06's bands with spin–orbit coupling, as our own script fitted them to its levels and r²SCAN's", "program": "The DFT code and BoltzTraP2 26.3.1", "known_error": "In our only tests with gaps over 1 eV in r²SCAN, on three oxides and TiCoSb, whose gaps reach 2.2 eV, it fell short of all 14 measured coefficients, typically by a third."}, "notes": ["BoltzTraP2 interpolated the bands from 459 k-points that symmetry leaves distinct, and misses further points near the edges by about 1 meV.", "Each mass is that of one parabolic band with as many holes and the same conductivity or Seebeck coefficient.", "The values without an axis are for grains of all orientations side by side.", "While one sign of carrier conducts, the coefficient depends on how the relaxation time changes with energy, and not on its length. The second set of values has scattering in proportion to the density of states, which in doped crystals missed measurements by more, nearly always falling short, and sometimes had the wrong sign.", "Doping only moves the Fermi level in the static crystal's bands, which is crude at 10²¹ per cm³. Phonon drag and polarons are left out, and whether the crystal can be so doped or so heated isn't calculated.", "The remaining notes are on the crystal's structure and ground state.", "The gap in r²SCAN+rVV10 is typically 20 to 30% too narrow, by our tests."], "caution": "Some of these results are doubtful; see the notes after them.", "structure": {"cell": {"a": 3.529, "c": 16.569}, "sites": [["Pt", "3a", 0, 0, 0], ["S", "6c", 0, 0, 0.2583]], "relaxed_in": "r²SCAN+rVV10", "starting_structure": "a calculated one from the Open Quantum Materials Database"}, "values": {"net_doping_per_cm3": [1e+18, 1e+19, 1e+20, 1e+21], "seebeck_coefficient_microvolt_per_K": {"300 K": [692, 493, 295, 104], "600 K": [754, 556, 358, 162], "900 K": [790, 592, 393, 196]}, "seebeck_coefficient_with_scattering_by_density_of_states_microvolt_per_K": {"300 K": [682, 484, 287, 96], "600 K": [742, 544, 346, 150], "900 K": [780, 582, 384, 188]}, "seebeck_coefficient_by_axis_microvolt_per_K": {"a": {"300 K": [697, 499, 301, 110], "600 K": [764, 565, 367, 172], "900 K": [800, 602, 404, 206]}, "c": {"300 K": [679, 480, 282, 86], "600 K": [727, 529, 330, 129], "900 K": [753, 554, 356, 155]}}, "conductivity_over_relaxation_time_1e18_per_ohm_m_s": {"300 K": [0.019, 0.19, 1.9, 19], "600 K": [0.019, 0.19, 1.9, 19], "900 K": [0.019, 0.19, 1.9, 19]}, "conductivity_over_relaxation_time_by_axis_1e18_per_ohm_m_s": {"a": {"300 K": [0.02, 0.2, 2.0, 21], "600 K": [0.021, 0.21, 2.1, 22], "900 K": [0.022, 0.22, 2.2, 23]}, "c": {"300 K": [0.017, 0.17, 1.7, 16], "600 K": [0.015, 0.15, 1.5, 13], "900 K": [0.013, 0.13, 1.3, 11]}}, "undoped_seebeck_coefficient_microvolt_per_K": {"900 K": -522}, "undoped_seebeck_coefficient_with_scattering_by_density_of_states_microvolt_per_K": {"900 K": -699}, "undoped_seebeck_coefficient_by_axis_microvolt_per_K": {"a": {"900 K": -495}, "c": {"900 K": -602}}, "undoped_conductivity_over_relaxation_time_1e18_per_ohm_m_s": {"900 K": 0.00058}, "undoped_conductivity_over_relaxation_time_by_axis_1e18_per_ohm_m_s": {"a": {"900 K": 0.00065}, "c": {"900 K": 0.00044}}, "undoped_carriers_of_each_sign_per_cm3": {"900 K": 8300000000000000.0}, "fermi_level_below_the_valence_band_top_eV": {"300 K": [-0.15, -0.09, -0.03, 0.07], "600 K": [-0.34, -0.22, -0.1, 0.05], "900 K": [-0.55, -0.37, -0.19, 0.02]}, "conductivity_mass_in_electron_masses": {"300 K": [1.5, 1.5, 1.5, 1.4], "600 K": [1.5, 1.5, 1.5, 1.5], "900 K": [1.5, 1.5, 1.5, 1.5]}, "seebeck_mass_in_electron_masses": {"300 K": [4.6, 4.6, 4.5, 3.8], "600 K": [3.8, 3.8, 3.7, 3.4], "900 K": [3.3, 3.3, 3.3, 3.1]}, "highest_power_factor_over_relaxation_time_1e10_W_per_m_K2_s": {"300 K": 24, "600 K": 50, "900 K": 72}, "doping_at_that_power_factor_per_cm3": {"300 K": 5e+20, "600 K": 1e+21, "900 K": 1e+21}, "seebeck_coefficient_at_that_power_factor_microvolt_per_K": {"300 K": 162, "600 K": 165, "900 K": 196}, "gap_of_these_bands_eV": 1.77}, "ground_state": {"method": "r²SCAN+rVV10", "program": "dft", "energy_above_hull_meV_per_atom": 9, "magnetic_order": "none"}, "notes_on_the_results": {"notes": ["The bands are r²SCAN's, corrected by a fit to HSE06's own levels at 64 k-points. Near the edges the fit misses a point that is left out of it by about 2 meV, on average.", "The bands have a gap of 1.77 eV, against a gap of 1.20 eV in r²SCAN with spin–orbit coupling.", "Within 0.3 eV of their top, the valence bands have maxima at a point near k = (0.07, 0.06, 0.01) (one valley). Here k is in the reciprocal axes of the conventional cell. Valleys with a barrier of under 15 meV between them count as one.", "The undoped values hang on the gap, and the coefficient above all on the assumption that electrons and holes have the same relaxation time. At 900 K they hold only for a perfect crystal, since a real one's defects can outnumber so few carriers. At 900 K the coefficient can be tens of μV/K off, since the sums count no state over 18 kT from the Fermi level. At 300 and 600 K the gap is too wide for the sums to give them.", "The highest power factor is sought among the dopings of 10¹⁷ to 10²¹ per cm³ that give the coefficient the carriers' own sign, and leave the Fermi level within 0.5 eV of the gap. At 900 K it is still rising at one of those limits.", "The remaining notes are on the crystal's structure and ground state.", "The crystal lies 9 meV per atom above another structure of this formula, a measured one (COD 1541044) in space group P-3m1."]}, "run_times": {"this_property": ["r²SCAN single point, 2 runs (3 atoms): 4 s (196 k-points) and 9 s (784 k-points) on 4 vCPUs.", "r²SCAN single point with band energies, 2 runs (3 atoms, 196 k-points): 4 s (bands at 31 k-points) and 5 s (bands at 100 k-points) on 4 vCPUs (Intel Xeon).", "r²SCAN+SOC single point with band energies, 5 runs (3 atoms, 196 k-points): from 7 s (bands at 16 k-points) to 29 s (bands at 88 k-points) on 4 vCPUs (Intel Xeon), summing to 82 s.", "r²SCAN+SOC single point with band energies (3 atoms, 196 k-points, bands at 266 k-points): 25 s on 16 vCPUs (AMD EPYC).", "Gaussian-process model of a hybrid's correction to the bands, 3 runs: 1 s each on 4 vCPUs (AMD EPYC), summing to 3 s.", "HSE06+SOC single point with band energies, 2 runs (3 atoms, 108 k-points, light settings): 20 s (bands at 20 k-points) and 21 s (bands at 28 k-points) on 16 vCPUs (Intel Xeon).", "BoltzTraP2, band interpolation and Boltzmann transport (3 atoms, 5 bands, 459 irreducible k-points): 12 s on 4 vCPUs (AMD EPYC).", "BoltzTraP2, band interpolation and search for valleys (3 atoms, 5 bands, 459 irreducible k-points): 8 s on 4 vCPUs (AMD EPYC).", "Together these used 26 vCPU-minutes."]}}